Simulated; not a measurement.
{"formula": "La5Sn3Br", "space_group": "P6_3/mcm", "property": "shifts of the vibrations at Γ with pressure", "method": {"name": "harmonic modes at Γ, from force constants by displacements in r²SCAN, in cells with 2% less and more volume, with the shape and atoms relaxed, in the same magnetic order", "program": "The DFT code, with our own scripts for the modes and their slopes", "known_error": "In our only test on a metal, Sb, the slope was nearly twice the measured one, while in 14 insulators without moments, half of 62 measured slopes, all under 10 cm⁻¹ per GPa, were met within 0.4."}, "notes": ["A Grüneisen parameter is −d ln ν/d ln V, and a slope is that times the frequency over the bulk modulus, both at zero pressure and 0 K.", "Under 50 cm⁻¹ neither a Grüneisen parameter nor a slope counts as a value, since a small error in the forces can change them much.", "In our tests, two codes' Grüneisen parameters differed by up to 0.15 for lines above 170 cm⁻¹, and mostly by up to 0.4 for those from 90 to 150, and none under 90 was compared. For a line near 90 cm⁻¹ that pressure softens fast, they were −5.9 and −4.4.", "In our tests on 20 non-magnetic metals in r²SCAN, 1.5 times the k-points along each axis changed the highest line's Grüneisen parameter by 3% or less in 18, and by 10 and 14% in the other two.", "The k-points can move a metal's low modes far: in our tests a denser mesh raised one by half in one metal, and made a large imaginary one real in another.", "The values leave out spin–orbit coupling.", "The remaining notes are on the crystal's structure and ground state.", "r²SCAN can give a metal moments that are too large, or that the real one lacks, and can choose the wrong order."], "caution": "Some of these results are doubtful; see the notes after them.", "structure": {"cell": {"a": 9.71, "c": 7.042}, "sites": [["La", "4d", "1/3", "2/3", 0], ["La", "6g", 0.2698, 0, 0.25], ["Sn", "6g", 0.6138, 0, 0.25], ["Br", "2b", 0, 0, 0]], "relaxed_in": "r²SCAN", "starting_structure": "a measured one from the Crystallography Open Database"}, "values": {"highest_mode_slope_cm-1_per_GPa": 6.5, "highest_mode_gruneisen_parameter": 2.1, "least_gruneisen_parameter_of_modes_from_50_cm-1": -1.1, "modes": [{"frequency_cm-1": 44, "symmetry": "E1g", "allowed_in": "Raman", "gruneisen_parameter": null, "slope_cm-1_per_GPa": null, "kinetic_energy_and_motion": "La 64%, Sn 36%"}, {"frequency_cm-1": 64, "symmetry": "E2g", "allowed_in": "Raman", "gruneisen_parameter": 1.0, "slope_cm-1_per_GPa": 1.2, "kinetic_energy_and_motion": "La 86%"}, {"frequency_cm-1": 66, "symmetry": "E2u", "allowed_in": "neither Raman nor infrared", "gruneisen_parameter": 0.8, "slope_cm-1_per_GPa": 0.9, "kinetic_energy_and_motion": "La 68%, Sn 23%"}, {"frequency_cm-1": 66, "symmetry": "A2g", "allowed_in": "neither Raman nor infrared", "gruneisen_parameter": -0.8, "slope_cm-1_per_GPa": -1.0, "kinetic_energy_and_motion": "Sn 59%, La 41%"}, {"frequency_cm-1": 67, "symmetry": "A2u", "allowed_in": "infrared", "gruneisen_parameter": 2.2, "slope_cm-1_per_GPa": 2.8, "kinetic_energy_and_motion": "La 57%, Sn 28%, Br 16%"}, {"frequency_cm-1": 67, "symmetry": "E1g", "allowed_in": "Raman", "gruneisen_parameter": 1.4, "slope_cm-1_per_GPa": 1.8, "kinetic_energy_and_motion": "La 89%"}, {"frequency_cm-1": 69, "symmetry": "E1u", "allowed_in": "infrared", "gruneisen_parameter": 0.9, "slope_cm-1_per_GPa": 1.2, "kinetic_energy_and_motion": "La 60%, Sn 22%, Br 18%"}, {"frequency_cm-1": 73, "symmetry": "E2u", "allowed_in": "neither Raman nor infrared", "gruneisen_parameter": 2.2, "slope_cm-1_per_GPa": 3.0, "kinetic_energy_and_motion": "Sn 59%, La 36%"}, {"frequency_cm-1": 74, "symmetry": "B2u", "allowed_in": "neither Raman nor infrared", "gruneisen_parameter": 1.1, "slope_cm-1_per_GPa": 1.6, "kinetic_energy_and_motion": "Sn 51%, La 49%"}, {"frequency_cm-1": 76, "symmetry": "E2g", "allowed_in": "Raman", "gruneisen_parameter": 1.4, "slope_cm-1_per_GPa": 2.1, "kinetic_energy_and_motion": "La 68%, Sn 32%"}, {"frequency_cm-1": 78, "symmetry": "B1g", "allowed_in": "neither Raman nor infrared", "gruneisen_parameter": 1.0, "slope_cm-1_per_GPa": 1.5, "kinetic_energy_and_motion": "La 100%"}, {"frequency_cm-1": 79, "symmetry": "B1u", "allowed_in": "neither Raman nor infrared", "gruneisen_parameter": 0.5, "slope_cm-1_per_GPa": 0.7, "kinetic_energy_and_motion": "La 64%, Sn 32%"}, {"frequency_cm-1": 83, "symmetry": "E2u", "allowed_in": "neither Raman nor infrared", "gruneisen_parameter": 2.0, "slope_cm-1_per_GPa": 3.1, "kinetic_energy_and_motion": "La 80%, Sn 16%"}, {"frequency_cm-1": 84, "symmetry": "B2g", "allowed_in": "neither Raman nor infrared", "gruneisen_parameter": 0.6, "slope_cm-1_per_GPa": 0.9, "kinetic_energy_and_motion": "Sn 59%, La 41%"}, {"frequency_cm-1": 88, "symmetry": "A2g", "allowed_in": "neither Raman nor infrared", "gruneisen_parameter": -0.3, "slope_cm-1_per_GPa": -0.6, "kinetic_energy_and_motion": "La 99%"}, {"frequency_cm-1": 90, "symmetry": "B1u", "allowed_in": "neither Raman nor infrared", "gruneisen_parameter": -1.1, "slope_cm-1_per_GPa": -1.9, "kinetic_energy_and_motion": "La 86%"}, {"frequency_cm-1": 93, "symmetry": "B2g", "allowed_in": "neither Raman nor infrared", "gruneisen_parameter": 3.0, "slope_cm-1_per_GPa": 5.2, "kinetic_energy_and_motion": "La 59%, Sn 41%"}, {"frequency_cm-1": 93, "symmetry": "A2u", "allowed_in": "infrared", "gruneisen_parameter": 1.5, "slope_cm-1_per_GPa": 2.6, "kinetic_energy_and_motion": "La 59%, Sn 41%"}, {"frequency_cm-1": 97, "symmetry": "E1g", "allowed_in": "Raman", "gruneisen_parameter": 2.3, "slope_cm-1_per_GPa": 4.2, "kinetic_energy_and_motion": "Sn 53%, La 47%"}, {"frequency_cm-1": 102, "symmetry": "E1u", "allowed_in": "infrared", "gruneisen_parameter": 1.1, "slope_cm-1_per_GPa": 2.0, "kinetic_energy_and_motion": "La 82%, Sn 17%"}, {"frequency_cm-1": 102, "symmetry": "A1g", "allowed_in": "Raman", "gruneisen_parameter": 0.8, "slope_cm-1_per_GPa": 1.6, "kinetic_energy_and_motion": "Sn 64%, La 36%"}, {"frequency_cm-1": 105, "symmetry": "E2g", "allowed_in": "Raman", "gruneisen_parameter": 1.4, "slope_cm-1_per_GPa": 2.8, "kinetic_energy_and_motion": "Sn 65%, La 35%"}, {"frequency_cm-1": 111, "symmetry": "A2u", "allowed_in": "infrared", "gruneisen_parameter": 2.0, "slope_cm-1_per_GPa": 4.2, "kinetic_energy_and_motion": "Br 77%, La 23%; stretches La–Br"}, {"frequency_cm-1": 114, "symmetry": "E2g", "allowed_in": "Raman", "gruneisen_parameter": 1.6, "slope_cm-1_per_GPa": 3.4, "kinetic_energy_and_motion": "La 72%, Sn 28%"}, {"frequency_cm-1": 116, "symmetry": "E1u", "allowed_in": "infrared", "gruneisen_parameter": 1.8, "slope_cm-1_per_GPa": 4.0, "kinetic_energy_and_motion": "Sn 69%, La 31%"}, {"frequency_cm-1": 120, "symmetry": "B2u", "allowed_in": "neither Raman nor infrared", "gruneisen_parameter": 1.9, "slope_cm-1_per_GPa": 4.2, "kinetic_energy_and_motion": "La 51%, Sn 49%"}, {"frequency_cm-1": 122, "symmetry": "E2u", "allowed_in": "neither Raman nor infrared", "gruneisen_parameter": 2.1, "slope_cm-1_per_GPa": 4.8, "kinetic_energy_and_motion": "Br 83%, La 16%; stretches La–Br"}, {"frequency_cm-1": 123, "symmetry": "B1u", "allowed_in": "neither Raman nor infrared", "gruneisen_parameter": 1.4, "slope_cm-1_per_GPa": 3.2, "kinetic_energy_and_motion": "Sn 51%, La 35%"}, {"frequency_cm-1": 128, "symmetry": "A2g", "allowed_in": "neither Raman nor infrared", "gruneisen_parameter": 1.6, "slope_cm-1_per_GPa": 3.8, "kinetic_energy_and_motion": "La 60%, Sn 40%"}, {"frequency_cm-1": 128, "symmetry": "E1u", "allowed_in": "infrared", "gruneisen_parameter": 1.4, "slope_cm-1_per_GPa": 3.4, "kinetic_energy_and_motion": "Sn 59%, La 39%"}, {"frequency_cm-1": 129, "symmetry": "A1g", "allowed_in": "Raman", "gruneisen_parameter": 1.5, "slope_cm-1_per_GPa": 3.6, "kinetic_energy_and_motion": "La 64%, Sn 36%"}, {"frequency_cm-1": 130, "symmetry": "E2g", "allowed_in": "Raman", "gruneisen_parameter": 1.5, "slope_cm-1_per_GPa": 3.6, "kinetic_energy_and_motion": "Sn 60%, La 40%"}, {"frequency_cm-1": 139, "symmetry": "E1u", "allowed_in": "infrared", "gruneisen_parameter": 2.0, "slope_cm-1_per_GPa": 5.2, "kinetic_energy_and_motion": "Br 72%, La 27%; stretches La–Br"}, {"frequency_cm-1": 162, "symmetry": "B1u", "allowed_in": "neither Raman nor infrared", "gruneisen_parameter": 2.1, "slope_cm-1_per_GPa": 6.5, "kinetic_energy_and_motion": "Br 82%; stretches La–Br"}], "bulk_modulus_GPa": 53, "percent_change_of_axes_for_1_percent_of_volume": {"a": 0.24, "c": 0.51}}, "ground_state": {"method": "r²SCAN", "program": "dft", "energy_above_hull_meV_per_atom": 0, "magnetic_order": "ferromagnetic"}, "notes_on_the_results": {"notes": ["If it's really a metal, free electrons largely hide the infrared lines.", "A separate calculation of its harmonic spectrum, by frozen waves, found no imaginary mode at its own wavevectors."]}, "run_times": {"this_property": ["r²SCAN relaxation in a fixed cell, 5 runs (18 atoms, 175 k-points, spin-polarised): from 40 s (2 steps) to 69 s (3 steps) on 16 vCPUs (AMD EPYC), summing to 4.1 min.", "r²SCAN finite-difference Γ-point phonons with their ground state, 3 runs (18 atoms, 175 k-points, spin-polarised): 6.6 to 19 min each on 16 vCPUs, summing to 38 min.", "Together these used 11 vCPU-hours."]}}